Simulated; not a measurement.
{"formula": "YZnF5", "space_group": "C2/c", "property": "electronic permittivity and Born charges", "method": {"name": "HSE06 perturbation theory, with the ions held, on the structure from r²SCAN", "program": "dft", "known_error": "In our tests of HSE06 on 19 crystals without moments, the electronic permittivity was typically 2% from the measured one, and at worst 35% too low."}, "notes": ["The indices and the reflectance, at normal incidence, hold well below the gap and above the vibrations, and the polarisability is by Clausius and Mossotti's relation. A single permittivity is a mean over directions, and the single index and the reflectance follow from the mean electronic permittivity. The principal indices are listed lowest first, and the birefringence is their spread.", "Tensors have x along a and y in the plane of a and b, and a Born tensor is that of the atom at its site's listed position, with a row for each direction of the field. An element's sites are numbered in the structure's order.", "The structure's stability wasn't tested in HSE06.", "The remaining notes are on the crystal's structure and ground state.", "The gap of a halide in r²SCAN is typically 25 to 35% too narrow, by our tests."], "structure": {"cell": {"a": 8.953, "b": 6.641, "c": 7.505, "beta": 114.47}, "sites": [["Y", "4e", 0, 0.4451, 0.25], ["Zn", "4a", 0, 0, 0], ["F", "4e", 0, 0.1073, 0.25], ["F", "8f", 0.0108, 0.3134, 0.9648], ["F", "8f", 0.2391, 0.0275, 0.6247]], "relaxed_in": "r²SCAN", "starting_structure": "a calculated one from the Alexandria database"}, "values": {"electronic_permittivity": 2.12, "refractive_index": 1.46, "principal_refractive_indices": [1.451, 1.452, 1.467], "birefringence": 0.015, "reflectance_below_the_gap": 0.035, "electronic_polarisability_Å3_per_formula_unit": 6.6, "electronic_permittivity_tensor": [[2.14, 0, 0.02], [0, 2.11, 0], [0.02, 0, 2.11]], "born_charges_e": [{"site": "Y", "mean": 3.59, "tensor": [[3.72, 0, 0.02], [0, 3.39, 0], [0.04, 0, 3.66]]}, {"site": "Zn", "mean": 2.35, "tensor": [[2.39, -0.17, 0.13], [-0.17, 2.43, 0.23], [0.11, 0.17, 2.23]]}, {"site": "F1", "mean": -1.17, "tensor": [[-0.81, 0, 0.27], [0, -1.38, 0], [0.28, 0, -1.31]]}, {"site": "F2", "mean": -1.21, "tensor": [[-0.81, -0.11, 0.31], [-0.07, -1.48, 0.18], [0.3, 0.22, -1.33]]}, {"site": "F3", "mean": -1.18, "tensor": [[-1.84, -0.13, -0.52], [-0.09, -0.73, -0.01], [-0.52, -0.03, -0.96]]}]}, "ground_state": {"method": "r²SCAN", "program": "dft", "energy_above_hull_meV_per_atom": 65, "magnetic_order": "none"}, "run_times": {"this_property": ["HSE06 single point (14 atoms, 16 k-points): 17 s on 16 vCPUs (Intel Xeon).", "HSE06 DFPT permittivity and Born charges with their ground state (14 atoms, 16 k-points, further k-points of its own for the field's response): 45 s on 16 vCPUs (Intel Xeon).", "Together these used 17 vCPU-minutes."]}}